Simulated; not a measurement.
{"subject": "Diffusion of B in place of Si, with one Si vacancy, along the (111) twin boundary of NiSi (MnP type)", "series": ["Vacancies, alone or with a guest, diffusing along the (111) twin boundary of NiSi (MnP type), in which the moving element changes", "Diffusion of B in place of Si, with one Si vacancy, along grain boundaries of NiSi (MnP type), in which the boundary changes"], "method": "Plane-wave PAW r²SCAN, at a cutoff of 480 eV, with no spin–orbit coupling, zero-point energy, tunnelling or entropy. The periodic cell has 240 sites and one defect, 10.1 Å from its images. Its size is fixed, as are the atoms at its second boundary, 12.7 Å away. The perfect crystal's cell has 96 sites, and meshes that are about as dense. A learned potential proposed the defect's forms and the hops between them, some of several atoms at once, within about 4.5 Å of the boundary. An optimiser of ours then relaxed on r²SCAN's forces the forms that might be lowest, and the forms and saddles of the lowest routes, aiming at 0.03 eV/Å, on 4 k-points and with a Gaussian smearing of 0.25 eV. Those runs had no spin. It passed by those of the host's hops that the potential, corrected by the case's DFT results, put about 0.3 eV or more under their route's top. Hops in which atoms pass from site to site in a ring round the cell, or that take an antisite about half its width from the rest of the defect, were left out. Each relaxed hop was traced from end to end, in steps that move no atom by more than about 1 Å, so a short one may have no points but its ends and its top. No frequencies were calculated. Each energy is a single point on 21 k-points, with a search for lower electronic states, extrapolated from a smearing of 0.15 eV. There the program solves a few k-points and interpolates to the rest, and the search's trials take a coarser mesh. The other methods are such single points on r²SCAN's deciding structures, on 21 k-points, scaled to their own volume of NiSi: PBEsol (360 eV, lengths × 0.9978) and RPBE (360 eV, lengths × 1.0162). Lengths, charges and moments are r²SCAN's. A route is a chain of hops that carries B on without end, at least partly along the named direction, and its migration barrier is its highest point over that defect's lowest form. A guest and its vacancy or extra atom travel together, within about half the cell's width, so routes on which they part are left out. Of the host's atoms only Si was sent from site to site, so forms and routes with antisites weren't sought, though any that turned up count. They could raise or lower the barrier. Each migration barrier counts from the lowest state in its own cell, so where the boundary binds the mover it can have a higher one than the crystal and still carry more.", "known_errors": "In random cases without a gap, a second search, twice as hard and on another potential, changed the easiest direction's value by 0.03 eV on average (2% of the mean value), and by over 0.1 eV in 4 of 32, and the other direction's by 0.02 eV on average (1% of the mean value), and by over 0.1 eV in 3 of 32. In tests, mostly of metals' grain boundaries, a new search in a cell of about twice the area changed the easiest direction's value by 0.15 eV on average (8% of the mean value), and by over 0.1 eV in 7 of 12, and the other direction's by 0.13 eV on average (6% of the mean value), and by over 0.1 eV in 3 of 11. One ordered boundary or interface at 0 K isn't a real one, which is more disordered and has many routes. ", "lab_check": "Too few measurements could be compared to pass or fail our migration barriers in conducting compounds. The mean error of r²SCAN was 1.56 eV for 3 loosely measured activation energies of guests in films of TiN (205% of their size, with all of ours too high). Such measurements disagree widely, and a film may have open gaps between its grains.", "clean_boundary": {"method": "r²SCAN", "crystal": "MnP type", "disorientation_deg": 83.43, "energy_J_m2": 0.748, "excess_volume_A": 0.21, "work_of_separation_J_m2": 3.09, "roomiest_hole_radius_A": 2.15, "roomiest_hole_radius_in_the_bulk_A": 1.93, "repeat_in_coincidence_cells": 1, "found_by": "A search of 1,863 trials on interatomic potentials, ranked by the learned PET-MAD, varied the grains' slide, the boundary's number of atoms and its repeat, at the crystal's composition. r²SCAN relaxed the lowest candidates, and this is the lowest of those that ended soundly, or the simplest that ties with it.", "parted_faces": "That work of separation is to the faces that its cut leaves. "}, "doubts": ["At the boundary a lone Si vacancy's lowest route passes through antisites in r²SCAN. Those weren't sought systematically beside the guest, so the guest's barrier may be too high, and its values don't compare with that vacancy's."], "in_the_perfect_crystal": [{"defect": "B in place of Si, with one Si vacancy", "searched": {"PET-MAD": {"starts": 53, "forms": 27, "paths": 188}, "r²SCAN": {"forms": 17, "paths": 3, "further_tops_looked_at": 3}}, "forms": [{"form": "A", "B": {"neighbours_A": {"Ni": [2.05, 2.07, 2.15, 2.26, 2.29, 2.36], "Si": [2.56, 2.61]}, "next_atom_beyond_those_A": 3.19, "Voronoi_volume_A3": 10.6, "from_the_nearest_Si_site_A": 0.13, "Bader_charge_e": -0.13}, "emptiest_Si_site_before_it_was_emptied": {"neighbours_A": {"Ni": [2.26, 2.31, 2.31, 2.36, 2.39, 2.39], "Si": [2.65, 2.65]}, "next_atom_beyond_those_A": 3.16, "Voronoi_volume_A3": 12.3}, "nearest_atom_to_that_site_now_A": 2.24, "B_to_that_A": 4.69, "over_the_lowest_form_eV": {"r²SCAN": 0.0}}, {"form": "B", "B": {"neighbours_A": {"Ni": [2.0, 2.16, 2.17, 2.25, 2.35, 2.35], "Si": [2.55, 2.55]}, "next_atom_beyond_those_A": 3.22, "Voronoi_volume_A3": 10.8, "from_the_nearest_Si_site_A": 0.08, "Bader_charge_e": -0.15}, "emptiest_Si_site_before_it_was_emptied": {"neighbours_A": {"Ni": [2.26, 2.31, 2.31, 2.36, 2.39, 2.39], "Si": [2.65, 2.65]}, "next_atom_beyond_those_A": 3.16, "Voronoi_volume_A3": 12.3}, "nearest_atom_to_that_site_now_A": 2.23, "B_to_that_A": 4.44, "over_the_lowest_form_eV": {"r²SCAN": 0.01}}, {"form": "C", "B": {"neighbours_A": {"Ni": [2.06, 2.18, 2.18, 2.2, 2.2, 2.3], "Si": [2.6, 2.61]}, "next_atom_beyond_those_A": 3.24, "Voronoi_volume_A3": 10.5, "from_the_nearest_Si_site_A": 0.11, "Bader_charge_e": -0.19}, "emptiest_Si_site_before_it_was_emptied": {"neighbours_A": {"Ni": [2.26, 2.31, 2.31, 2.36, 2.39, 2.39], "Si": [2.65, 2.65]}, "next_atom_beyond_those_A": 3.16, "Voronoi_volume_A3": 12.3}, "nearest_atom_to_that_site_now_A": 2.25, "B_to_that_A": 3.14, "over_the_lowest_form_eV": {"r²SCAN": 0.03}}, {"form": "D", "B": {"neighbours_A": {"Ni": [2.09, 2.11, 2.19, 2.25, 2.26, 2.39], "Si": [2.42, 2.61]}, "next_atom_beyond_those_A": 3.17, "Voronoi_volume_A3": 10.6, "from_the_nearest_Si_site_A": 0.14, "Bader_charge_e": -0.2}, "emptiest_Si_site_before_it_was_emptied": {"neighbours_A": {"Ni": [2.26, 2.31, 2.31, 2.36, 2.39, 2.39], "Si": [2.65, 2.65]}, "next_atom_beyond_those_A": 3.16, "Voronoi_volume_A3": 12.3}, "nearest_atom_to_that_site_now_A": 2.24, "B_to_that_A": 3.25, "over_the_lowest_form_eV": {"r²SCAN": 0.09}}, {"form": "E", "B": {"neighbours_A": {"Ni": [2.05, 2.08, 2.16, 2.18, 2.26, 2.31], "Si": [2.53]}, "next_atom_beyond_those_A": 3.14, "Voronoi_volume_A3": 10.7, "from_the_nearest_Si_site_A": 0.14, "Bader_charge_e": -0.15}, "emptiest_Si_site_before_it_was_emptied": {"neighbours_A": {"Ni": [2.26, 2.31, 2.31, 2.36, 2.39, 2.39], "Si": [2.65, 2.65]}, "next_atom_beyond_those_A": 3.16, "Voronoi_volume_A3": 12.3}, "nearest_atom_to_that_site_now_A": 2.23, "B_to_that_A": 2.69, "over_the_lowest_form_eV": {"r²SCAN": 0.14}}, {"form": "F", "B": {"neighbours_A": {"Ni": [1.97, 2.22, 2.24, 2.25, 2.41, 2.41], "Si": [2.05, 2.21]}, "next_atom_beyond_those_A": 3.18, "Voronoi_volume_A3": 10.7, "from_the_nearest_Si_site_A": 1.83, "Bader_charge_e": -0.59}, "emptiest_Si_site_before_it_was_emptied": {"neighbours_A": {"Ni": [2.26, 2.31, 2.31, 2.36, 2.39, 2.39], "Si": [2.65, 2.65]}, "next_atom_beyond_those_A": 3.16, "Voronoi_volume_A3": 12.3}, "nearest_atom_to_that_site_now_A": 1.84, "B_to_that_A": 1.84, "over_the_lowest_form_eV": {"r²SCAN": 0.35}}, {"form": "G", "B": {"neighbours_A": {"Ni": [2.02, 2.16, 2.16, 2.28, 2.29, 2.47], "Si": [2.05]}, "next_atom_beyond_those_A": 2.99, "Voronoi_volume_A3": 10.6, "from_the_nearest_Si_site_A": 0.24, "Bader_charge_e": -0.45}, "emptiest_Si_site_before_it_was_emptied": {"neighbours_A": {"Ni": [2.26, 2.31, 2.31, 2.36, 2.39, 2.39], "Si": [2.65, 2.65]}, "next_atom_beyond_those_A": 3.16, "Voronoi_volume_A3": 12.3}, "nearest_atom_to_that_site_now_A": 1.8, "B_to_that_A": 2.81, "host_atoms_well_off_their_sites": 1, "over_the_lowest_form_eV": {"r²SCAN": 0.58}}], "main_hops": [{"hop": 1, "between_forms": ["D", "F"], "atoms_that_move_A": [["B", 1.72]], "B_at_the_top": {"neighbours_A": {"Ni": [1.96, 2.08, 2.14, 2.21], "Si": [2.05, 2.33]}, "next_atom_beyond_those_A": 2.67, "Voronoi_volume_A3": 11.1, "Bader_charge_e": -0.55}, "top_over_its_two_ends_eV": {"r²SCAN": [0.3, 0.04]}, "top_over_the_lowest_form_eV": {"r²SCAN": 0.39}}, {"hop": 2, "between_forms": ["D", "E"], "atoms_that_move_A": [["Si", 2.32]], "Si_at_the_top": {"neighbours_A": {"Ni": [2.15, 2.16, 2.31, 2.37], "B": [2.51]}, "next_atom_beyond_those_A": 2.69, "Voronoi_volume_A3": 14.2, "Bader_charge_e": 0.7}, "top_over_its_two_ends_eV": {"r²SCAN": [0.72, 0.67]}, "top_over_the_lowest_form_eV": {"r²SCAN": 0.81}}, {"hop": 3, "between_forms": ["G", "E"], "atoms_that_move_A": [["Si", 1.71]], "Si_at_the_top": {"neighbours_A": {"B": [2.11], "Ni": [2.16, 2.19, 2.2, 2.28]}, "next_atom_beyond_those_A": 2.7, "Voronoi_volume_A3": 12.6, "Bader_charge_e": 0.77}, "top_over_its_two_ends_eV": {"r²SCAN": [0.29, 0.73]}, "top_over_the_lowest_form_eV": {"r²SCAN": 0.87}}], "lowest_route_in_any_direction": {"hops_in_a_repeat": 6, "repeat_A": 3.34, "highest_hop": 3, "migration_barrier_eV": {"r²SCAN": 0.87, "PBEsol": 0.92, "RPBE": 0.78}}}], "at_the_boundary": [{"defect": "B in place of Si, with one Si vacancy", "searched": {"PET-MAD": {"starts": 242, "forms": 307, "paths": 1123}, "r²SCAN": {"forms": 27, "paths": 20, "further_tops_looked_at": 30}}, "forms": [{"form": "A", "B": {"height_A": 1.22, "neighbours_A": {"Si": [2.04, 2.38], "Ni": [2.06, 2.14, 2.16, 2.19]}, "next_atom_beyond_those_A": 2.7, "Voronoi_volume_A3": 10.6, "from_the_nearest_Si_site_A": 0.12}, "emptiest_Si_site_before_it_was_emptied": {"height_A": 1.13, "neighbours_A": {"Ni": [2.24, 2.28, 2.33, 2.34, 2.58], "Si": [2.27, 2.55]}, "next_atom_beyond_those_A": 3.12, "Voronoi_volume_A3": 12.8}, "nearest_atom_to_that_site_now_A": 1.16, "B_to_that_A": 6.16, "host_atoms_well_off_their_sites": 1, "over_the_lowest_form_eV": {"r²SCAN": 0.0}}, {"form": "B", "B": {"height_A": 1.17, "neighbours_A": {"Ni": [2.1, 2.14, 2.15, 2.15, 2.17, 2.41], "Si": [2.4, 2.67]}, "next_atom_beyond_those_A": 3.26, "Voronoi_volume_A3": 10.4, "from_the_nearest_Si_site_A": 0.2}, "emptiest_Si_site_before_it_was_emptied": {"height_A": 1.13, "neighbours_A": {"Ni": [2.24, 2.28, 2.33, 2.34, 2.58], "Si": [2.27, 2.55]}, "next_atom_beyond_those_A": 3.12, "Voronoi_volume_A3": 12.8}, "nearest_atom_to_that_site_now_A": 1.5, "B_to_that_A": 3.99, "over_the_lowest_form_eV": {"r²SCAN": 0.67}}, {"form": "C", "B": {"height_A": 1.22, "neighbours_A": {"Si": [2.05, 2.37], "Ni": [2.05, 2.1, 2.17, 2.19, 2.64]}, "next_atom_beyond_those_A": 3.03, "Voronoi_volume_A3": 10.5, "from_the_nearest_Si_site_A": 0.11}, "emptiest_Si_site_before_it_was_emptied": {"height_A": 1.3, "neighbours_A": {"Ni": [2.32, 2.32, 2.32, 2.32, 2.33, 2.46], "Si": [2.6, 2.65]}, "next_atom_beyond_those_A": 3.12, "Voronoi_volume_A3": 12.5}, "nearest_atom_to_that_site_now_A": 2.27, "B_to_that_A": 3.16, "over_the_lowest_form_eV": {"r²SCAN": 0.73}}, {"form": "D", "B": {"height_A": 1.18, "neighbours_A": {"Ni": [2.06, 2.07, 2.09, 2.1, 2.11, 2.46], "Si": [2.39]}, "next_atom_beyond_those_A": 3.2, "Voronoi_volume_A3": 10.0, "from_the_nearest_Si_site_A": 0.3}, "emptiest_Si_site_before_it_was_emptied": {"height_A": 1.33, "neighbours_A": {"Ni": [2.24, 2.28, 2.3, 2.36, 2.38], "Si": [2.65, 2.65, 2.67]}, "next_atom_beyond_those_A": 3.18, "Voronoi_volume_A3": 13.1}, "nearest_atom_to_that_site_now_A": 2.12, "B_to_that_A": 2.83, "over_the_lowest_form_eV": {"r²SCAN": 1.2}}, {"form": "E", "B": {"height_A": 1.35, "neighbours_A": {"Ni": [2.14, 2.16, 2.19, 2.21, 2.24, 2.33], "Si": [2.41, 2.48]}, "next_atom_beyond_those_A": 3.2, "Voronoi_volume_A3": 10.6, "from_the_nearest_Si_site_A": 0.19}, "emptiest_Si_site_before_it_was_emptied": {"height_A": 3.89, "neighbours_A": {"Ni": [2.25, 2.28, 2.32, 2.36, 2.37, 2.4], "Si": [2.65, 2.66]}, "next_atom_beyond_those_A": 3.16, "Voronoi_volume_A3": 12.3}, "nearest_atom_to_that_site_now_A": 2.21, "B_to_that_A": 3.26, "over_the_lowest_form_eV": {"r²SCAN": 1.22}}], "main_hops": [{"hop": 1, "between_forms": ["one that isn't listed", "one that isn't listed"], "atoms_that_move_A": [["Si", 3.22]], "Si_at_the_top": {"height_A": 3.24, "neighbours_A": {"Ni": [2.16, 2.17, 2.22, 2.33, 2.63], "Si": [2.33, 2.49]}, "next_atom_beyond_those_A": 2.96, "Voronoi_volume_A3": 12.9}, "top_over_the_lowest_form_eV": {"r²SCAN": 1.75}}, {"hop": 2, "between_forms": ["one that isn't listed", "one that isn't listed"], "atoms_that_move_A": [["Si", 1.99]], "Si_at_the_top": {"height_A": 1.01, "neighbours_A": {"Ni": [2.14, 2.27, 2.28], "Si": [2.33]}, "next_atom_beyond_those_A": 2.79, "Voronoi_volume_A3": 14.9}, "top_over_the_lowest_form_eV": {"r²SCAN": 1.76}}, {"hop": 3, "between_forms": ["B", "C"], "atoms_that_move_A": [["B", 3.31], ["Si", 1.19]], "B_at_the_top": {"height_A": 1.36, "neighbours_A": {"Ni": [1.87, 1.87, 2.17]}, "next_atom_beyond_those_A": 2.67, "Voronoi_volume_A3": 12.4}, "top_over_its_two_ends_eV": {"r²SCAN": [1.09, 1.03]}, "top_over_the_lowest_form_eV": {"r²SCAN": 1.76}}, {"hop": 4, "between_forms": ["one that isn't listed", "one that isn't listed"], "atoms_that_move_A": [["Si", 2.26]], "Si_at_the_top": {"height_A": 0.99, "neighbours_A": {"Ni": [2.13, 2.19, 2.39], "B": [2.54], "Si": [2.55, 2.58]}, "next_atom_beyond_those_A": 2.76, "Voronoi_volume_A3": 14.4}, "top_over_the_lowest_form_eV": {"r²SCAN": 1.8}}, {"hop": 5, "between_forms": ["E", "D"], "atoms_that_move_A": [["Si", 2.29]], "Si_at_the_top": {"height_A": 2.9, "neighbours_A": {"Ni": [2.14, 2.17, 2.31, 2.34]}, "next_atom_beyond_those_A": 2.58, "Voronoi_volume_A3": 13.9}, "top_over_its_two_ends_eV": {"r²SCAN": [0.59, 0.61]}, "top_over_the_lowest_form_eV": {"r²SCAN": 1.81}}], "lowest_route_along_[1-10]": {"hops_in_a_repeat": 25, "repeat_A": {"[1-10]": 1.83, "normal to [1-10]": 6.23}, "highest_hop": 5, "migration_barrier_eV": {"r²SCAN": 1.81, "PBEsol": 2.17, "RPBE": 1.63}}, "lowest_route_along_the_normal_to_[1-10]": {"hops_in_a_repeat": 25, "repeat_A": {"[1-10]": 1.83, "normal to [1-10]": 6.23}, "highest_hop": 5, "migration_barrier_eV": {"r²SCAN": 1.81, "PBEsol": 2.17, "RPBE": 1.63}}}], "result": {"in the perfect crystal": {"migration_barrier_eV": {"r²SCAN": 0.87, "PBEsol": 0.92, "RPBE": 0.78}}, "along [1-10]": {"migration_barrier_eV": {"r²SCAN": 1.81, "PBEsol": 2.17, "RPBE": 1.63}}, "along the normal to [1-10]": {"migration_barrier_eV": {"r²SCAN": 1.81, "PBEsol": 2.17, "RPBE": 1.63}}, "segregation_energy_eV_negative_if_bound": {"r²SCAN": -0.71, "PBEsol": -1.11, "RPBE": -0.73}, "easiest_top_over_the_lowest_state_in_the_perfect_crystal_eV": {"r²SCAN": 1.1, "PBEsol": 1.06, "RPBE": 0.9}, "easiest_direction_less_the_perfect_crystal_eV": {"r²SCAN": 0.94, "PBEsol": 1.25, "RPBE": 0.86}, "agreement": "The methods agree on the sign. In r²SCAN, PBEsol and RPBE the migration barrier is higher along the boundary. They span 0.39 eV, or 31% of the largest.", "with_the_segregation_energy_counted": {"about": "That difference plus the segregation energy is the change in the activation energy of the flux that this defect carries, while it's dilute and in equilibrium with the perfect crystal. A strongly bound one soon fills its sites, and then gains less. Another defect may carry more.", "easiest_direction_less_the_perfect_crystal_eV": {"r²SCAN": 0.24, "PBEsol": 0.14, "RPBE": 0.12}, "agreement": "The methods agree on the sign. In r²SCAN, PBEsol and RPBE that flux has a higher activation energy along the boundary. They span 0.12 eV, or 50% of the largest."}, "log10_rates": {"about": "The common logarithm of (kT/h) exp(−E/kT), per second, with that migration barrier as E. The prefactor is assumed, and entropies and correlation are left out, so it may be off by a few powers of ten. It's for a defect that is already there.", "at_100_C": {"easiest direction": {"r²SCAN": -11.6, "PBEsol": -16.4, "RPBE": -9.1, "spread": 7.3}, "perfect crystal": {"r²SCAN": 1.1, "PBEsol": 0.5, "RPBE": 2.4, "spread": 1.9}}, "at_400_C": {"easiest direction": {"r²SCAN": -0.4, "PBEsol": -3.1, "RPBE": 0.9, "spread": 4.0}, "perfect crystal": {"r²SCAN": 6.6, "PBEsol": 6.3, "RPBE": 7.3, "spread": 1.0}}}}, "structures": {"of": "B in place of Si, with one Si vacancy, at the boundary, relaxed in r²SCAN", "cell_A": [[10.3848, 6.2326, 0.0], [-7.9396, 6.2326, 0.0], [0.0, 0.0, 25.4229]], "boundary_at_z_A": 12.71, "symbols": "Ni Ni Ni Ni Ni Ni Ni Ni Ni Ni Ni Ni Ni Ni Ni Ni Ni Ni Si Si Si Si Si Si Si Si Si Si Si Si Si Si Si Si Si Si Si Si Si Si Si Si Ni Ni Ni Ni Ni Ni Ni Ni Ni Ni Ni Ni Ni Ni Ni Ni Ni Ni Ni Ni Ni Ni Ni Ni Ni Ni Ni Ni Ni Ni Ni Ni Ni Ni Ni Ni Ni Ni Ni Ni Ni Ni Ni Ni Ni Ni Ni Ni Ni Ni Ni Ni Ni Ni Ni Ni Ni Ni Ni Ni Ni Ni Ni Ni Ni Ni Ni Ni Ni Ni Ni Ni Ni Ni Ni Ni Ni Ni Ni Ni Ni Ni Ni Ni Ni Ni Ni Ni Ni Ni Ni Ni Ni Ni Ni Ni Ni Ni Ni Ni Ni Ni Si Si Si Si Si Si Si Si Si Si Si Si Si Si Si Si Si Si Si Si Si Si Si Si Si Si Si Si Si Si Si Si Si Si Si Si Si Si Si Si Si Si Si Si Si Si Si Si Si Si Si Si Si Si Si Si Si Si Si Si Si Si Si Si Si Si Si Si Si Si Si Si Si Si Si Si Si Si Si Si Si Si Si Si Si Si Si Si Si Si Si Si Si Si B", "lowest_form_A": [[-0.79, 5.01, 0.0], [0.1, 1.31, 0.0], [2.18, 2.55, 1.3], [1.4, 5.04, 1.55], [1.4, 5.04, 23.87], [2.18, 2.55, 24.12], [-2.62, 11.25, 0.0], [-1.73, 7.55, 0.0], [0.35, 8.78, 1.3], [-0.43, 11.27, 1.55], [-0.43, 11.27, 23.87], [0.35, 8.78, 24.12], [3.48, 11.25, 0.0], [4.38, 7.55, 0.0], [6.46, 8.78, 1.3], [5.68, 11.27, 1.55], [5.68, 11.27, 23.87], [6.46, 8.78, 24.12], [3.91, 1.01, 1.13], [-0.04, 3.24, 1.3], [3.63, 4.26, 1.33], [1.5, 0.35, 1.65], [1.5, 0.35, 23.77], [3.63, 4.26, 24.09], [-0.04, 3.24, 24.12], [3.91, 1.01, 24.29], [2.08, 7.24, 1.13], [-1.87, 9.48, 1.3], [1.79, 10.5, 1.33], [-0.33, 6.58, 1.65], [-0.33, 6.58, 23.77], [1.79, 10.5, 24.09], [-1.87, 9.48, 24.12], [2.08, 7.24, 24.29], [8.19, 7.24, 1.13], [4.24, 9.48, 1.3], [7.9, 10.5, 1.33], [5.78, 6.58, 1.65], [5.78, 6.58, 23.77], [7.9, 10.5, 24.09], [4.24, 9.48, 24.12], [8.19, 7.24, 24.29], [5.38, 0.01, 2.5], [4.41, 2.53, 2.76], [0.41, 3.7, 3.71], [1.4, 0.02, 4.03], [3.53, 1.24, 5.02], [2.55, 3.74, 5.27], [-1.42, 4.96, 6.22], [5.67, 1.26, 6.56], [1.69, 2.47, 7.55], [0.72, 4.99, 7.76], [2.85, 6.22, 8.72], [3.82, 2.51, 9.08], [-0.15, 3.77, 10.07], [-1.08, 6.16, 10.37], [2.82, 1.18, 11.36], [1.95, 3.79, 11.5], [5.04, 1.24, 12.71], [4.13, 4.94, 12.69], [2.09, 3.71, 13.99], [2.85, 1.17, 14.06], [-1.11, 6.19, 15.07], [-0.14, 3.73, 15.36], [3.82, 2.52, 16.32], [2.85, 6.23, 16.69], [0.71, 4.99, 17.66], [1.7, 2.47, 17.88], [5.67, 1.26, 18.86], [-1.41, 4.97, 19.2], [2.56, 3.74, 20.15], [3.53, 1.24, 20.4], [1.41, 0.02, 21.4], [0.42, 3.7, 21.72], [4.41, 2.53, 22.66], [5.38, 0.01, 22.92], [3.55, 6.24, 2.5], [2.57, 8.76, 2.77], [-1.42, 9.93, 3.7], [-0.43, 6.25, 4.02], [1.7, 7.49, 5.02], [0.72, 9.98, 5.28], [-3.25, 11.2, 6.2], [3.83, 7.51, 6.56], [-0.15, 8.7, 7.52], [-1.14, 11.22, 7.74], [1.0, 12.46, 8.74], [1.97, 8.77, 9.09], [-2.0, 9.93, 9.97], [-2.99, 12.47, 10.27], [0.97, 7.4, 11.29], [0.23, 9.9, 11.44], [3.22, 7.46, 12.7], [2.36, 11.16, 12.71], [0.25, 9.91, 14.0], [1.03, 7.44, 14.18], [-2.96, 12.47, 15.17], [-1.98, 9.93, 15.46], [1.99, 8.77, 16.33], [1.02, 12.46, 16.69], [-1.13, 11.22, 17.68], [-0.14, 8.71, 17.91], [3.83, 7.51, 18.86], [-3.24, 11.2, 19.22], [0.72, 9.98, 20.15], [1.7, 7.48, 20.4], [-0.42, 6.25, 21.4], [-1.42, 9.93, 21.73], [2.58, 8.76, 22.66], [3.55, 6.25, 22.92], [9.65, 6.24, 2.51], [8.69, 8.76, 2.77], [4.69, 9.93, 3.69], [5.68, 6.25, 4.01], [7.81, 7.48, 5.01], [6.83, 9.98, 5.27], [2.85, 11.2, 6.23], [9.94, 7.5, 6.59], [5.96, 8.74, 7.52], [4.98, 11.23, 7.79], [7.13, 12.44, 8.73], [8.12, 8.76, 9.07], [4.13, 9.95, 10.01], [3.18, 12.44, 10.42], [7.12, 7.43, 11.19], [6.3, 10.0, 11.51], [9.3, 7.46, 12.71], [8.41, 11.17, 12.7], [6.31, 9.99, 13.91], [7.12, 7.42, 14.23], [3.2, 12.43, 15.0], [4.16, 9.95, 15.42], [8.13, 8.76, 16.35], [7.14, 12.44, 16.69], [4.99, 11.23, 17.63], [5.97, 8.74, 17.91], [9.95, 7.5, 18.83], [2.86, 11.2, 19.19], [6.84, 9.98, 20.15], [7.82, 7.48, 20.41], [5.68, 6.25, 21.41], [4.69, 9.93, 21.73], [8.69, 8.76, 22.66], [9.66, 6.24, 22.92], [2.13, 2.18, 3.52], [1.8, 5.49, 3.83], [4.27, 4.5, 3.91], [-0.32, 1.54, 4.29], [0.3, 3.43, 6.01], [1.81, 0.5, 6.37], [2.43, 5.74, 6.42], [3.94, 2.78, 6.79], [4.55, 4.69, 8.49], [-0.01, 1.73, 8.93], [2.44, 0.71, 9.06], [2.11, 4.05, 9.27], [2.67, 5.91, 11.06], [0.61, 2.01, 11.42], [4.22, 3.02, 11.41], [0.37, 5.25, 13.54], [4.3, 3.01, 14.0], [0.64, 2.0, 13.99], [2.74, 5.9, 14.35], [2.12, 4.06, 16.18], [2.45, 0.71, 16.36], [0.01, 1.71, 16.5], [4.56, 4.7, 16.93], [3.95, 2.78, 18.62], [2.44, 5.74, 19.0], [1.82, 0.49, 19.05], [0.3, 3.43, 19.42], [-0.31, 1.54, 21.14], [4.27, 4.5, 21.52], [1.81, 5.48, 21.6], [2.13, 2.18, 21.9], [0.3, 8.42, 3.52], [-0.02, 11.72, 3.83], [2.44, 10.73, 3.92], [-2.15, 7.77, 4.27], [-1.54, 9.66, 5.99], [-0.02, 6.73, 6.35], [0.6, 11.98, 6.42], [2.11, 9.04, 6.81], [2.74, 10.96, 8.56], [-1.85, 7.92, 8.87], [0.61, 6.95, 9.0], [0.28, 10.3, 9.23], [0.93, 12.1, 11.08], [-1.23, 8.2, 11.38], [2.45, 9.23, 11.43], [-1.5, 11.45, 11.58], [-1.48, 11.45, 13.84], [2.49, 9.25, 14.0], [-1.2, 8.21, 14.01], [0.94, 12.11, 14.35], [0.29, 10.3, 16.2], [0.61, 6.97, 16.44], [-1.85, 7.93, 16.55], [2.76, 10.96, 16.87], [2.12, 9.04, 18.62], [0.6, 11.98, 19.0], [-0.02, 6.73, 19.07], [-1.54, 9.66, 19.44], [-2.15, 7.77, 21.16], [2.44, 10.73, 21.5], [-0.02, 11.72, 21.6], [0.3, 8.42, 21.91], [6.41, 8.42, 3.51], [6.08, 11.72, 3.83], [8.55, 10.73, 3.91], [3.96, 7.77, 4.27], [4.56, 9.68, 5.99], [6.08, 6.75, 6.34], [6.7, 11.96, 6.43], [8.22, 9.03, 6.79], [8.85, 10.92, 8.53], [4.23, 8.0, 8.86], [6.7, 6.99, 8.94], [6.38, 10.29, 9.29], [4.91, 8.25, 11.4], [8.52, 9.24, 11.42], [6.97, 12.13, 11.06], [4.73, 11.65, 12.72], [8.53, 9.24, 13.99], [4.92, 8.24, 14.02], [6.98, 12.11, 14.35], [6.4, 10.28, 16.13], [6.72, 6.99, 16.5], [4.24, 8.0, 16.57], [8.86, 10.93, 16.89], [8.24, 9.03, 18.63], [6.71, 11.96, 18.99], [6.08, 6.75, 19.08], [4.57, 9.68, 19.43], [3.96, 7.77, 21.16], [8.55, 10.73, 21.51], [6.09, 11.72, 21.6], [6.41, 8.42, 21.91], [0.42, 5.29, 11.49]], "top_of_the_easiest_route_A": [[-0.79, 5.01, 0.0], [0.1, 1.31, 0.0], [2.18, 2.55, 1.3], [1.4, 5.04, 1.55], [1.4, 5.04, 23.87], [2.18, 2.55, 24.12], [-2.62, 11.25, 0.0], [-1.73, 7.55, 0.0], [0.35, 8.78, 1.3], [-0.43, 11.27, 1.55], [-0.43, 11.27, 23.87], [0.35, 8.78, 24.12], [3.48, 11.25, 0.0], [4.38, 7.55, 0.0], [6.46, 8.78, 1.3], [5.68, 11.27, 1.55], [5.68, 11.27, 23.87], [6.46, 8.78, 24.12], [3.91, 1.01, 1.13], [-0.04, 3.24, 1.3], [3.63, 4.26, 1.33], [1.5, 0.35, 1.65], [1.5, 0.35, 23.77], [3.63, 4.26, 24.09], [-0.04, 3.24, 24.12], [3.91, 1.01, 24.29], [2.08, 7.24, 1.13], [-1.87, 9.48, 1.3], [1.79, 10.5, 1.33], [-0.33, 6.58, 1.65], [-0.33, 6.58, 23.77], [1.79, 10.5, 24.09], [-1.87, 9.48, 24.12], [2.08, 7.24, 24.29], [8.19, 7.24, 1.13], [4.24, 9.48, 1.3], [7.9, 10.5, 1.33], [5.78, 6.58, 1.65], [5.78, 6.58, 23.77], [7.9, 10.5, 24.09], [4.24, 9.48, 24.12], [8.19, 7.24, 24.29], [5.38, 0.01, 2.49], [4.4, 2.53, 2.76], [0.4, 3.7, 3.69], [1.39, 0.02, 4.0], [3.5, 1.25, 5.01], [2.54, 3.74, 5.28], [-1.44, 4.97, 6.21], [5.65, 1.26, 6.54], [1.66, 2.48, 7.49], [0.67, 5.0, 7.74], [2.77, 6.24, 8.71], [3.78, 2.54, 9.09], [-0.12, 3.65, 9.94], [-1.11, 6.07, 10.32], [2.95, 1.19, 11.16], [2.24, 3.58, 11.36], [5.16, 1.24, 12.5], [4.25, 4.74, 12.44], [2.2, 3.63, 13.97], [2.93, 1.17, 14.24], [-1.04, 6.21, 15.14], [-0.06, 3.68, 15.46], [3.91, 2.52, 16.32], [2.91, 6.2, 16.68], [0.78, 4.97, 17.67], [1.76, 2.48, 17.93], [5.72, 1.26, 18.85], [-1.36, 4.96, 19.23], [2.6, 3.73, 20.16], [3.57, 1.24, 20.41], [1.44, 0.01, 21.41], [0.44, 3.69, 21.74], [4.42, 2.52, 22.66], [5.39, 0.02, 22.93], [3.54, 6.24, 2.5], [2.56, 8.76, 2.76], [-1.44, 9.93, 3.71], [-0.44, 6.25, 4.02], [1.67, 7.48, 5.02], [0.71, 9.98, 5.24], [-3.27, 11.19, 6.2], [3.8, 7.5, 6.55], [-0.14, 8.74, 7.5], [-1.17, 11.23, 7.73], [0.96, 12.41, 8.74], [1.91, 8.78, 9.11], [-2.27, 10.03, 10.21], [-2.98, 12.48, 10.25], [1.08, 7.33, 11.18], [0.21, 9.85, 11.45], [3.3, 7.41, 12.7], [2.39, 11.13, 12.71], [0.36, 9.88, 14.02], [1.12, 7.38, 14.21], [-2.86, 12.45, 15.21], [-1.92, 9.9, 15.42], [2.06, 8.75, 16.35], [1.08, 12.44, 16.71], [-1.06, 11.21, 17.7], [-0.08, 8.7, 17.93], [3.88, 7.49, 18.88], [-3.2, 11.18, 19.22], [0.76, 9.97, 20.17], [1.74, 7.47, 20.42], [-0.39, 6.24, 21.41], [-1.39, 9.92, 21.74], [2.59, 8.76, 22.66], [3.56, 6.24, 22.93], [9.65, 6.25, 2.49], [8.67, 8.76, 2.76], [4.68, 9.93, 3.68], [5.67, 6.25, 4.0], [7.79, 7.48, 5.0], [6.8, 9.98, 5.26], [2.82, 11.19, 6.2], [9.9, 7.49, 6.55], [5.93, 8.72, 7.48], [4.95, 11.21, 7.73], [7.12, 12.47, 8.75], [8.09, 8.76, 9.06], [4.1, 9.93, 9.96], [3.15, 12.4, 10.25], [7.18, 7.41, 11.15], [6.4, 9.87, 11.4], [9.4, 7.42, 12.7], [8.52, 11.12, 12.7], [6.45, 9.9, 13.99], [7.21, 7.4, 14.26], [3.22, 12.43, 15.19], [4.21, 9.92, 15.46], [8.18, 8.76, 16.37], [7.2, 12.45, 16.66], [5.06, 11.21, 17.68], [6.03, 8.72, 17.95], [9.99, 7.49, 18.88], [2.91, 11.19, 19.24], [6.87, 9.97, 20.17], [7.85, 7.48, 20.43], [5.71, 6.24, 21.42], [4.72, 9.93, 21.74], [8.7, 8.76, 22.66], [9.67, 6.25, 22.93], [2.12, 2.19, 3.51], [1.79, 5.49, 3.83], [4.26, 4.5, 3.91], [-0.33, 1.54, 4.26], [0.27, 3.44, 5.98], [1.77, 0.49, 6.33], [2.4, 5.73, 6.41], [3.95, 2.77, 6.81], [4.52, 4.71, 8.5], [-0.06, 1.67, 8.84], [2.42, 0.74, 8.91], [2.1, 4.07, 9.18], [2.78, 5.85, 11.03], [0.71, 1.94, 11.35], [0.45, 5.13, 11.57], [0.45, 5.19, 13.84], [4.43, 2.91, 13.84], [0.71, 1.94, 14.02], [2.9, 5.82, 14.3], [2.2, 4.04, 16.17], [2.51, 0.74, 16.5], [0.04, 1.71, 16.58], [4.64, 4.67, 16.92], [4.01, 2.78, 18.63], [2.49, 5.73, 19.0], [1.86, 0.49, 19.09], [0.35, 3.43, 19.45], [-0.28, 1.54, 21.17], [4.3, 4.5, 21.52], [1.84, 5.47, 21.6], [2.16, 2.17, 21.91], [0.28, 8.42, 3.51], [-0.04, 11.72, 3.81], [2.43, 10.73, 3.9], [-2.17, 7.77, 4.27], [-1.56, 9.64, 6.01], [-0.06, 6.76, 6.38], [0.57, 11.96, 6.41], [2.06, 9.01, 6.8], [2.67, 10.9, 8.49], [0.47, 7.02, 8.97], [0.07, 10.2, 9.29], [0.94, 12.04, 11.08], [-2.1, 7.93, 9.81], [2.45, 9.18, 11.43], [-1.43, 11.5, 11.61], [-1.4, 11.42, 13.86], [2.56, 9.19, 14.01], [-1.08, 8.18, 13.83], [1.01, 12.09, 14.37], [0.34, 10.27, 16.21], [0.68, 6.97, 16.48], [-1.77, 7.95, 16.53], [2.8, 10.91, 16.94], [2.17, 9.02, 18.65], [0.65, 11.96, 19.03], [0.03, 6.72, 19.08], [-1.49, 9.65, 19.45], [-2.12, 7.76, 21.16], [2.47, 10.73, 21.53], [0.0, 11.71, 21.6], [0.32, 8.4, 21.91], [6.39, 8.42, 3.51], [6.07, 11.72, 3.82], [8.53, 10.73, 3.91], [3.94, 7.77, 4.26], [4.53, 9.66, 5.97], [6.05, 6.74, 6.32], [6.69, 11.98, 6.43], [8.2, 9.03, 6.77], [8.83, 10.92, 8.49], [4.19, 7.97, 8.83], [6.68, 6.98, 8.91], [6.38, 10.3, 9.2], [7.07, 12.02, 11.07], [4.93, 8.21, 11.36], [8.63, 9.18, 11.41], [4.67, 11.44, 11.58], [4.72, 11.44, 13.84], [8.66, 9.19, 14.0], [5.0, 8.18, 14.03], [7.14, 12.15, 14.28], [6.48, 10.28, 16.2], [6.79, 6.98, 16.53], [4.32, 7.95, 16.59], [8.91, 10.93, 16.93], [8.29, 9.03, 18.66], [6.77, 11.96, 19.0], [6.13, 6.72, 19.1], [4.61, 9.66, 19.45], [3.99, 7.77, 21.17], [8.58, 10.73, 21.53], [6.11, 11.71, 21.6], [6.43, 8.41, 21.91], [4.22, 2.84, 11.47]]}, "run_times": ["search for forms and paths on the learned potential PET-MAD (239 atoms): 13,268 s on 16 vCPUs (AMD EPYC).", "r²SCAN relaxations of forms, paths and saddles in the DFT code, 23 runs (239 atoms): 10 to 144 s each on one H100.", "force constants on the learned potential PET-MAD, from which DFT's optimiser starts, 17 runs (239 atoms): 85 to 406 s each on 8 vCPUs (AMD EPYC, Intel Xeon).", "search for forms and paths on the learned potential PET-MAD, 13 runs (95 to 239 atoms): 2 to 810 s each on 8 vCPUs (AMD EPYC, Intel Xeon).", "r²SCAN single point, with a search for lower electronic states, in the DFT code, 10 runs (239 atoms): 58 to 67 s each on one H100.", "PBEsol stresses of the perfect crystal, for its lattice, in the DFT code (8 atoms): 54 s on 16 vCPUs (AMD EPYC).", "PBEsol single point, with a search for lower electronic states, in the DFT code, 3 runs (239 atoms): 30 to 38 s each on one H100.", "RPBE stresses of the perfect crystal, for its lattice, in the DFT code (8 atoms): 49 s on 16 vCPUs (AMD EPYC).", "RPBE single point, with a search for lower electronic states, in the DFT code, 3 runs (239 atoms): 32 to 37 s each on one H100.", "r²SCAN single point, with a search for lower electronic states, in the DFT code (240 atoms): 58 s on one H200.", "PBEsol single point, with a search for lower electronic states, in the DFT code (240 atoms): 27 s on one H200.", "RPBE single point, with a search for lower electronic states, in the DFT code (240 atoms): 39 s on one H200.", "r²SCAN relaxations of forms, paths and saddles in the DFT code, 18 runs (95 atoms): 164 to 641 s each on 8 vCPUs (AMD EPYC 9755, Intel Xeon 6975P-C).", "r²SCAN single point, with a search for lower electronic states, in the DFT code, 11 runs (95 to 96 atoms): 327 to 772 s each on 8 vCPUs (AMD EPYC, AMD EPYC 9755, Intel Xeon).", "PBEsol single point, with a search for lower electronic states, in the DFT code, 5 runs (95 to 96 atoms): 134 to 283 s each on 8 vCPUs (AMD EPYC, AMD EPYC 9755).", "RPBE single point, with a search for lower electronic states, in the DFT code, 5 runs (95 to 96 atoms): 156 to 261 s each on 8 vCPUs (AMD EPYC, AMD EPYC 9755)."]}